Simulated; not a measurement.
{"title": "Diffusion of Ni through NbSi₂, by Nb vacancies", "series": ["Guests in NbSi₂, on the Nb site", "Ni in silicides, on a metal's site"], "method": "Plane-wave PAW DFT in our DFT code, in a neutral periodic cell of the ideal crystal, of fixed size, at 0 K, with no zero-point energy or spin–orbit coupling. The learned potential PET-OMat-S 1.0 proposed starting structures, and gives none of the values. r²SCAN relaxed them with quicker settings: a 2×2×2 k-mesh, a smearing of 0.2 eV, coarser grids, larger cores for a host's late metals, and plane waves that fade out around 390 eV. r²SCAN's energies are single points at those structures, on a 5×5×5 mesh (interpolated from a coarser one) with that cutoff at 510 eV and a search for lower electronic and magnetic states, and are extrapolated from a smearing of 0.1 eV to none. PBEsol, RPBE and optB86b-vdW gave single points on the coarse mesh, with spin only where r²SCAN has moments and with those structures stretched to each one's own lattice, and take r²SCAN's correction for the mesh.", "search": "The potential found 17 forms and tried 83 paths between them. r²SCAN then made 23 relaxations, screened the saddles that could matter by single points, and made 14 climbing-image elastic bands, from bent starts. No saddle's vibrations were calculated. The search allows one vacancy, within 5.9 Å of the guest, and at most one host atom on a wrong site, so it leaves out clusters of vacancies. This is diffusion through the perfect lattice, while in a real film grain boundaries are often much faster.", "definitions": "The migration barrier is the highest saddle of the lowest path found on which the guest can travel without end, over the defect's lowest form. The pair has to travel as a whole, so the vacancy must also get round the guest, or leave it and come back. A binding energy is positive where the two attract. The activation energies are the highest saddle over the lone guest on its site, with and without the cost of making the vacancy, and hold at low temperature while few guests are paired. But where a vacancy costs less than the binding energy, most guests on these sites are paired in equilibrium, so the one with equilibrium vacancies counts from the pair, and equals the migration barrier. Clusters aren't allowed for. A guest that prefers another sort of site has to pay that difference too. A removed host atom goes to a reservoir at either of two limits. Each is where the host meets that pure element (body-centred cubic Nb; diamond-cubic Si) or, if that comes first, where the other element's vacancies cost nothing. Each method has its own limits, which are named as in r²SCAN. These are outer bounds, which ignore antisites, the host's other compounds and any that the guest would form. A relaxation volume is by how much the defect would swell the crystal at a fixed shape (which the bulk modulus also assumes), and directions are on the conventional cell's three axes.", "known_errors": "Against measurements, the main method's activation energies with equilibrium vacancies, taken at a pure element's chemical potential or midway between the two and not at these records' narrower limits, were 51% off on average (2.25 eV, and at worst 101% too high, for Mo in MoSi₂) for 10 cases in TiC, ZrC, NbC, NiAl, MoSi₂, TiSi₂, CoSi₂ and TiN, and 9 were too high. That misses our mark for the values. The other functionals erred alike. The cell's size and the search's limits explain a part. The rest, which wasn't tested, is probably that real samples are off stoichiometry, and diffuse by clusters of defects or along boundaries. So diffusion in a real film may be many decades faster. The barrier wasn't checked apart from the other terms. In tests, a final mesh 1.6 times as dense moved 9 barriers by 0.01 eV on average (0.4% of their size, and 0.03 eV at most), and 21 vacancies' formation energies by 0.03 eV on average (1.4% of their size, and 0.13 eV at most). Cells of twice the size moved 14 barriers by 0.09 eV on average (3.0% of their size, and 0.39 eV at most), and 12 vacancies' formation energies by 0.07 eV on average (2.3% of their size, and 0.29 eV at most). VASP in our DFT code's place moved 7 barriers by 0.01 eV on average (0.3% of their size, and 0.02 eV at most), and 4 vacancies' formation energies by 0.01 eV on average (0.3% of their size, and 0.02 eV at most). The search can miss a lower path or form. Of 53 routes that a test searched again, twice as hard and with other potentials, 4 ended with a saddle or a resting form over 0.1 eV lower, and 2 with one that much higher, by up to 23% of the barrier. Binding energies are less sure in proportion. The denser mesh moved 7 of them by 0.03 eV on average (9% of their size, and 0.06 eV at most), and the larger cells moved 10 by 0.04 eV (10%, and 0.14 eV at most).", "doubts": ["Some of these results are doubtful; see the notes after them."], "host": {"name": "NbSi₂", "structure": "CrSi₂ type", "space_group": "P6_222 (180)", "r²SCAN lattice constants, Å": [4.795, 4.795, 6.582], "r²SCAN bulk modulus, GPa": 185, "supercell": "162 sites, at least 13.16 Å from their images", "formation energy, eV per atom": {"r²SCAN": -0.53, "PBEsol": -0.66, "RPBE": -0.53, "optB86b-vdW": -0.53}, "r²SCAN mean Bader charges, e": {"Nb": 0.9, "Si": -0.45}, "r²SCAN chemical potentials, in eV from the pure elements'": {"Nb-rich": {"Nb": 0.0, "Si": -0.8}, "Si-rich": {"Nb": -1.6, "Si": 0.0}}}, "values": {"migration barrier, eV": {"r²SCAN": 4.54, "PBEsol": 4.61, "RPBE": 4.34, "optB86b-vdW": 4.4}, "vacancy's formation energy, eV": {"against pure Nb": {"r²SCAN": 3.97, "PBEsol": 3.84, "RPBE": 3.58, "optB86b-vdW": 3.65}, "Nb-rich": {"r²SCAN": 3.97, "PBEsol": 3.84, "RPBE": 3.58, "optB86b-vdW": 3.65}, "Si-rich": {"r²SCAN": 2.36, "PBEsol": 1.87, "RPBE": 2.0, "optB86b-vdW": 2.05}}, "activation energy with equilibrium vacancies, eV": {"Nb-rich": {"r²SCAN": 8.3, "PBEsol": 8.29, "RPBE": 7.77, "optB86b-vdW": 7.88}, "Si-rich": {"r²SCAN": 6.69, "PBEsol": 6.31, "RPBE": 6.19, "optB86b-vdW": 6.29}}, "binding energy of the lowest pair, eV": {"r²SCAN": 0.21, "PBEsol": 0.17, "RPBE": 0.15, "optB86b-vdW": 0.16}, "activation energy at a fixed concentration of vacancies, eV": {"r²SCAN": 4.33, "PBEsol": 4.45, "RPBE": 4.19, "optB86b-vdW": 4.23}, "r²SCAN binding energy of a pair 4.79 Å apart, partly with the quicker settings, eV": 0.03, "the path's highest hop that moves the guest": {"in which": "the guest moves 2.85 Å", "its top over the lowest pair, eV": {"r²SCAN": 2.4, "PBEsol": 2.65, "RPBE": 2.43, "optB86b-vdW": 2.42}}, "directions": "That barrier is for travel along [0 0 1] or any equivalent. A vacancy that goes further than 5.9 Å from the guest wasn't tried, and might open more directions at that barrier.", "migration barrier in all three dimensions (an upper bound), eV": {"r²SCAN": 4.7, "PBEsol": 4.77, "RPBE": 4.5, "optB86b-vdW": 4.53}, "agreement": "r²SCAN, PBEsol, RPBE and optB86b-vdW put the migration barrier from 4.34 to 4.61 eV, a spread of 6% of r²SCAN's value."}, "rates": {"about": "Each is log₁₀ of a rate in s⁻¹, as ν exp(−E/kT) with that functional's energy. ν is 4.7 THz, the frequency in a sine-shaped well of the limiting hop's r²SCAN height, length and mass. That leaves out the entropy and the number of equivalent hops, which can add two or more decades, and an error of 0.1 eV is 0.75 decades at 400 °C.", "one pair's passages over the highest saddle": {"100 °C": {"r²SCAN": -48.7, "PBEsol": -49.6, "RPBE": -46.0, "optB86b-vdW": -46.7}, "400 °C": {"r²SCAN": -21.3, "PBEsol": -21.9, "RPBE": -19.9, "optB86b-vdW": -20.2}, "800 °C": {"r²SCAN": -8.7, "PBEsol": -9.0, "RPBE": -7.7, "optB86b-vdW": -8.0}}}, "the lowest form, in r²SCAN": {"form": "The guest is on a site of Nb, 0.16 Å from its centre. Empty site: Nb (3.1 Å from the guest).", "guest's nearest atoms' distances, Å": {"Si": [2.51, 2.54, 2.57, 2.61, 2.63, 2.63, 2.64, 2.8, 2.81, 3.08], "Nb": [3.17]}, "guest's Bader charge, e": -0.13, "guest's Bader volume, Å³": 12.8, "guest's moment, μB": 0.0, "relaxation volume, Å³": -10.8, "atoms around the guest (x y z from it, Å)": "Si 1.21 0.47 2.15; Si -1.21 -0.71 2.11; Si -1.21 0.48 -2.21; Si -2.29 1.26 0.05; Si 1.17 -0.79 -2.22; Si -0.08 2.63 0.01; Si 2.36 1.18 -0.05; Si -2.38 -1.47 -0.07; Si 2.38 -1.49 -0.03; Si -0.01 -3.08 -0.05; Nb 1.18 1.92 -2.23; Nb 1.17 -2.21 2.14; Nb -1.19 -2.23 -2.24"}, "the highest saddle, in r²SCAN": {"on a hop in which": "an atom of Nb moves 3.27 Å", "guest's nearest atoms' distances, Å": {"Si": [2.43, 2.48, 2.48, 2.5, 2.51, 2.59, 2.63, 2.92, 3.02], "Nb": [2.91]}, "guest's Bader charge, e": -0.2, "guest's Bader volume, Å³": 12.5, "guest's moment, μB": 0.0, "relaxation volume, Å³": -2.3, "atoms around the guest (x y z from it, Å)": "Si 2.18 -1.06 -0.10; Si 1.03 0.87 2.08; Si -1.48 -0.22 1.98; Si -2.24 1.02 -0.44; Si 0.97 -0.36 -2.29; Si -0.23 -2.58 -0.11; Si 2.08 1.60 -0.12; Nb 0.95 -1.78 2.09; Si -1.24 0.89 -2.50; Si -2.74 -1.26 -0.16; Nb -1.42 -1.79 -2.34; Si -0.38 3.25 -0.12; Nb 0.94 2.38 -2.33"}, "path": {"about": "Energies here are r²SCAN's with the quicker settings, over form A, which is the lowest with the final ones. These hops can be repeated without end, and each round advances the guest by 4.39 Å along [0 0 1] on average.", "forms": {"A": {"energy, eV": 0.0, "form": "The guest is on a site of Nb, 0.16 Å from its centre. Empty site: Nb (3.1 Å from the guest)."}, "B": {"energy, eV": 0.18, "form": "The guest is on a site of Nb, 0.16 Å from its centre. Empty site: Nb (4.9 Å from the guest)."}, "C": {"energy, eV": 0.12, "form": "The guest is on a site of Nb, 0.26 Å from its centre. Empty site: Nb (5.0 Å from the guest)."}, "D": {"energy, eV": 1.88, "form": "The guest lies off the sites, 1.71 Å from the nearest. Empty sites: Nb (2.6 Å from the guest), Nb (2.6 Å from the guest)."}}, "hops": [{"from": "A", "to": "B", "in which": "an atom of Nb moves 3.27 Å", "top, eV": 4.57}, {"from": "B", "to": "C", "in which": "an atom of Nb moves 3.3 Å", "top, eV": 4.46}, {"from": "C", "to": "D", "in which": "the guest moves 2.85 Å", "top, eV": 2.39}, {"from": "D", "to": "C", "in which": "the guest moves 2.85 Å", "top, eV": 2.39}, {"from": "C", "to": "B", "in which": "an atom of Nb moves 3.3 Å", "top, eV": 4.46}, {"from": "B", "to": "A", "in which": "an atom of Nb moves 3.27 Å", "top, eV": 4.57}, {"from": "A", "to": "A", "in which": "the guest moves 3.0 Å", "top, eV": 1.42}]}, "notes_on_the_results": {"doubts": ["A host atom's hop limits the path, and atoms can take wrong sites well under its top. Cycles with two host atoms on wrong sites weren't tried, so the barrier is an upper bound."]}, "run_times": ["r²SCAN relaxation of the perfect supercell, in our DFT code (162 atoms): 75 s on 16 vCPUs (AMD EPYC).", "r²SCAN single points at the full cutoff, on the fine mesh with a search for lower electronic states, and on the coarse mesh, in our DFT code, 8 runs (161 to 162 atoms): 41 to 53 s each on one H100.", "single points in PBEsol, RPBE, optB86b-vdW, in our DFT code, 4 runs (161 to 162 atoms): 11 to 37 s each on one H100.", "relaxations of a reference crystal or molecule in each functional, in our DFT code, 8 runs (1 to 9 atoms): 6 to 70 s each on 8 vCPUs (AMD EPYC, AMD EPYC 9755).", "a search for forms and paths with the learned potential PET-OMat-S 1.0, which only proposes structures (161 atoms): 1,203 s on 8 vCPUs (AMD EPYC).", "a stretch of the search for the lowest path, which is many r²SCAN relaxations and elastic bands, in our DFT code (161 atoms): 601 s on one H100.", "a search for single sites' forms with the learned potential PET-OMat-S 1.0, which only proposes structures, 2 runs (161 to 162 atoms): 68 to 411 s each on 4 vCPUs (AMD EPYC).", "r²SCAN relaxations of one site, in our DFT code, 2 runs (161 to 162 atoms): 386 to 396 s each on 8 vCPUs (AMD EPYC, AMD EPYC 9755)."]}